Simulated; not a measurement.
{"formula": "Yb2O2(SO4)", "space_group": "C2/c", "property": "effective masses", "method": {"name": "r²SCAN without spin–orbit coupling or phonons, as the bare bands' conductivity masses, averaged over each edge's carriers at 300 K", "program": "The DFT code and BoltzTraP2 26.3.1"}, "notes": ["A carrier's mass is the harmonic mean over directions.", "The distance to the next band is the least at one k-point, among the states within 0.1 eV of the edge.", "A density-of-states mass is that of one band with both spins which would hold as many carriers.", "Spin–orbit coupling on its heavy atoms can change the masses markedly.", "The moments are held in their order, which a real crystal may have lost at 300 K. Another order, even of nearly the same energy, can halve or double a heavy mass.", "Values are capped at 50 mₑ. A heavier mass is only rough, and the interpolation's noise can make it far too light.", "Coordinates of k are in the reciprocal axes of the conventional cell.", "The remaining notes are on the crystal's structure and ground state.", "r²SCAN binds trivalent Yb too weakly, by about 0.6 eV for each Yb atom beyond its usual error, and divalent YbCl₂ by 0.4, in our tests against measurement. It also puts Yb's filled 4f levels too high, which narrows the gap of a compound of divalent Yb or closes it.", "Beside the open 4f shell of trivalent Ce, Eu or Yb, the gap in r²SCAN usually opens at the 4f levels, and was 4 to 8 times too narrow in our tests on five oxides.", "r²SCAN can choose the wrong magnetic order, or give one to a crystal that really has none."], "caution": "Some of these results are doubtful; see the notes after them.", "structure": {"cell": {"a": 13.239, "b": 4.105, "c": 7.899, "beta": 108.11}, "sites": [["Yb", "8f", 0.1715, 0.0118, 0.084], ["S", "4e", 0, 0.4475, 0.25], ["O", "8f", 0, 0.2325, 0.0986], ["O", "8f", 0.0958, 0.3497, 0.7997], ["O", "8f", 0.2447, 0.4774, 0.6228]], "relaxed_in": "r²SCAN", "starting_structure": "a guess, made by putting other elements into another crystal's structure, and relaxing or resizing it with learned potentials"}, "values": {"electron_mass_mₑ": 14, "electron_masses_by_direction_mₑ": {"along b": 8.9, "along c": 9.7, "normal to the bc plane": "over 50"}, "electron_density_of_states_mass_mₑ": 9.7, "effective_density_of_conduction_states_at_300_K_per_cm3": 7.5e+20, "conduction_bottom_at": "zone-boundary point k = (1, 0, 0)", "distance_to_the_next_conduction_band_of_its_spin_eV": 0.0, "distance_to_the_conduction_bottom_of_the_other_spin_eV": "over 5", "hole_mass_mₑ": 3.3, "hole_masses_by_direction_mₑ": {"along b": 2.2, "along c": 2.2, "normal to the bc plane": "over 50"}, "hole_density_of_states_mass_mₑ": 3.8, "effective_density_of_valence_states_at_300_K_per_cm3": 1.9e+20, "valence_top_at": "Γ", "distance_to_the_next_valence_band_of_its_spin_eV": 0.0, "distance_to_the_valence_top_of_the_other_spin_eV": 0.44}, "ground_state": {"method": "r²SCAN", "program": "dft", "energy_above_hull_meV_per_atom": 0, "magnetic_order": "ferromagnetic", "kind_of_order_is_decided_in_this_method": false}, "notes_on_the_results": {"notes": ["The conduction band comes within 0.02 eV of its bottom at Γ too.", "Electrons, whose edge lies at the zone-boundary point k = (1, 0, 0): 8.89 mₑ along b, 9.68 along c and 170 normal to the bc plane, with a harmonic mean of 13.5. Their band comes within 0.02 eV of that edge at Γ, where the gap counts as direct. Their density-of-states mass, that of one band with both spins which would hold as many carriers as all their valleys do, is 9.67 mₑ. At the edge's own wavevector, the next band of its spin lies 0.03 eV higher. Among the states within 0.1 eV of the edge, that vertical distance falls to zero. The other spin's edge lies about 5.36 eV higher.", "Holes, whose edge lies at Γ: 2.21 mₑ along b, 2.22 along c and 150 normal to the bc plane, with a harmonic mean of 3.29. Their density-of-states mass, that of one band with both spins which would hold as many carriers as all their valleys do, is 3.84 mₑ. At the edge's own wavevector, the next band of its spin lies 0.03 eV lower. Among the states within 0.1 eV of the edge, that vertical distance falls to zero. The other spin's edge lies about 0.44 eV lower.", "HSE06 puts the valence top at zone-boundary point k = (1, 0, 0), so the holes' masses may differ from these.", "The gap of these bands, 0.43 eV, is well under HSE06's, 4.28, so their edges may be other states than the real ones, or have other shapes.", "The remaining notes are on the crystal's structure and ground state.", "Learned potentials relaxed some other structures of this formula and put them higher, and DFT didn't calculate them, so one may still be lower.", "The magnetic order is undecided, since the lowest states are too close to rank with confidence."], "on_the_method": {"known_error": "We have no test on magnets or on bands as narrow as its electrons' and holes', whose masses depend strongly on the functional, and whose real carriers often hop as small polarons."}}, "run_times": {"this_property": ["r²SCAN single point with band energies, 6 runs (18 atoms, 240 k-points, spin-polarised): from 12 s (bands at 1 k-point) to 97 s (bands at 272 k-points) on 16 vCPUs, summing to 4.5 min.", "BoltzTraP2, band interpolation and Boltzmann transport (18 atoms, 10 bands, 583 irreducible k-points): 8 s on 4 vCPUs (AMD EPYC).", "Together these used 73 vCPU-minutes."]}}